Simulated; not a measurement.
{"formula": "Pt4Sb3As", "space_group": "P-6m2", "property": "Bader charges", "method": {"name": "r²SCAN, with Bader's analysis of the density", "program": "our DFT code", "known_error": "In our tests on over 100 crystals, our DFT code's and VASP's mean charges of an element differed by 0.01 e in the median, and by about 0.3 e at most, in perchlorates, where our DFT code's match a calculation with all the electrons."}, "notes": ["Sites are numbered by element in the order of the structure's list, and are given only where an element's atoms differ by 0.05 e or more.", "A Bader charge is not an oxidation state: in a salt it's usually smaller, and in an alloy it also counts how the atoms share the space.", "Our own script averages the atoms' charges, and gives any maximum of the density on a bond between two like atoms of a non-metal or metalloid to those atoms.", "Electrons between the atoms, as in an electride, count as an atom's unless the density has a maximum there.", "The values leave out spin–orbit coupling."], "values": {"mean_charges_e": {"Pt": -0.61, "Sb": 0.75, "As": 0.19}, "charges_of_unlike_sites_e": {"Pt1": -0.7, "Pt2": -0.52}, "mean_basin_volumes_Å3": {"Pt": 20.6, "Sb": 20.1, "As": 18.6}}, "structure": {"cell": {"a": 4.113, "c": 11.017}, "sites": [["Pt", "2g", 0, 0, 0.1264], ["Pt", "2g", 0, 0, 0.3786], ["Sb", "1c", "1/3", "2/3", 0], ["Sb", "2i", "2/3", "1/3", 0.2581], ["As", "1d", "1/3", "2/3", 0.5]], "relaxed_in": "r²SCAN", "starting_structure": "a calculated one, made by putting other elements into a structure from the Materials Project or the Crystallography Open Database and relaxing it with the learned potential PET-OMat"}, "ground_state": {"method": "r²SCAN", "program": "our DFT code", "energy_above_hull_meV_per_atom": 83, "magnetic_order": "none"}, "run_times": {"this_property": ["Our DFT code, r²SCAN single point with Bader charges (8 atoms, 720 k-points): 34 s on 4 vCPUs (Intel Xeon)."]}}